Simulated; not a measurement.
{"formula": "MgScNpO6", "space_group": "P-31c", "property": "Mössbauer parameters", "of": {"nucleus": "237Np"}, "method": {"name": "r²SCAN", "program": "dft", "known_error": "In our tests its isomer shifts missed 6 measured ones by 6 mm/s on average, of a range of 92."}, "notes": ["The parameters are for atoms at rest. They are calculated with harder PAW data than usual. Velocities are for the γ ray of 59.54 keV. The coupling is eQVzz, for the ground level's tabulated quadrupole moment Q of +3886 mb (Stone, IAEA, INDC(NDS)-0833, 2021).", "The isomer shift is against NpAl₂, from the density at the nucleus by a straight line that is fitted to the measured shifts of 6 sites. So few sites, of which only one is in a metal, make the known error itself unsure. The one of Np(VI) was missed by 16 mm/s when it was left out of the fit. We haven't compared this nucleus's calculated couplings with measured ones.", "Spin–orbit coupling is left out, which can move the gradients at and beside Np. In our tests it moved some heavy elements' by next to nothing, and Bi's in Bi₂Se₃ by over half.", "The remaining notes are on the crystal's structure and ground state.", "Where empty 5f levels set the gap, that in r²SCAN can be far narrower than a hybrid functional's, and we haven't tested it against measurement.", "With spin–orbit coupling a gap in r²SCAN is usually too narrow, so it needn't be nearer the real one than the gap without."], "values": {"sites": {"Np": {"isomer_shift_mm_per_s": -83, "quadrupole_coupling_mm_per_s": 40.55, "Vzz_1e21_V_per_m2": 20.7, "asymmetry": 0, "Vzz_axis": "along c"}}}, "structure": {"cell": {"a": 5.262, "c": 9.084}, "sites": [["Mg", "2c", "1/3", "2/3", 0.25], ["Sc", "2b", 0, 0, 0], ["Np", "2d", "2/3", "1/3", 0.25], ["O", "12i", 0.0099, 0.3432, 0.6319]], "relaxed_in": "r²SCAN", "starting_structure": "a calculated one from the Alexandria database"}, "ground_state": {"method": "r²SCAN", "program": "dft", "energy_above_hull_meV_per_atom": 100, "magnetic_order": "none"}, "run_times": {"this_property": ["r²SCAN single point with electric field gradients (18 atoms, 196 k-points, 800 eV cutoff): 48 s on 4 vCPUs (Intel Xeon)."]}}